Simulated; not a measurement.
{"molecule": "CF3C≡CF", "what": "The cross section and rate for the ionisation of tetrafluoropropyne by electrons, with its polarisability, in the gas", "formula": "C3F4", "smiles": "FC#CC(F)(F)F", "about": "Each species is calculated as one molecule in vacuum, in its lowest form found. Molecules are chosen to fill series, and some have never been made.", "series": ["The ions of unsaturated perfluorocarbons, in the gas"], "method": {"structure": "The lowest form found of the neutral, a singlet, from starts that the learned potential OrbMol-v2 proposed. It was relaxed in ωB97X-D3(BJ), in PySCF.", "cross_section": "The binary-encounter-Bethe (BEB) model of Kim and Rudd (Phys. Rev. A 50, 3954), a formula with no fitted constant, on the binding and kinetic energies of Hartree–Fock orbitals from PySCF 2.15.1. Those are in def2-TZVP. The level with the largest share (99%) of the orbital that ωB97X-D3(BJ)'s ion lacks is moved to ωB97M-V's vertical ionisation energy, as is any that lies above that, and the others keep Hartree–Fock's energies, which are often too deep. The rates depend strongly on those levels, so they're rougher than the peak. It's the total over all the ions that a collision gives, but leaves out excitation followed by autoionisation. Orbitals of like energies are listed together.", "on_G₀W₀'s_levels": "The same sum, on ωB97X-D3(BJ)'s orbitals in that basis, with their binding energies from PySCF's G₀W₀ (density-fitted, by analytic continuation), and with no level moved. Each estimates a band of the photoelectron spectrum, without spin–orbit coupling, though beyond about 20 eV a real band often breaks up into satellites. Levels that DFT puts deeper than 40 eV only keep DFT's energies, and are marked so. A level's make-up is Löwdin's, in the free atoms' orbitals.", "dipole_and_polarisability": "ωB97M-V without its VV10 term, in PySCF, with all electrons in x2c-TZVPPall and diffuse functions. The polarisability is the electronic part alone, from the dipole in small static fields."}, "checks_against_measurements": ["On 13 measured peak cross sections of main-group molecules (etchants, CO2 and halides of Si, Ga, Ge and Sn), BEB on Hartree–Fock's levels is off by a mean of 1.54 Å² (20.6%), and it misses the limits that were set beforehand (20% in values, 50% in their differences, and 85% of those with the right sign). Its mean signed error is -9.8%, and its largest is 3.71 Å². Its differences between related molecules are 38% off, and 10 of the 11 that are clearly not zero have the right sign. On those 13, BEB on G₀W₀'s levels is off by 22.7%, and misses the limits too. On 7 more (alcohols, oxides of nitrogen and C2H2), which are too few to judge, the two are off by 12.5% and 20.6%, or 16.1% and 19.5% with a rough value for SiMe4.", "The rates, and the cross sections away from the peak, aren't checked.", "On 240 measured photoelectron bands up to 20 eV, of 50 small closed-shell molecules with no metal (matched in order), G₀W₀ is off by a mean of 0.24 eV (1.6%) and at most 1.0 eV, which passes the limit of 3% that was set beforehand. On 58 measured first bands of closed shells, many with heavy atoms, G₀W₀ is off by a mean of 0.15 eV (1.3%) and at most 0.5 eV, which passes the limit of 3% that was set beforehand. Radicals' aren't checked.", "On 16 measured polarisabilities (of hydrides, halides, three metallocenes and OsO4), ωB97M-V is off by a mean of 0.31 Å³ (3.6%), which passes the limit of 6% that was set beforehand, as do its trends. Its mean signed error is -2.2%, and its largest is 0.93 Å³. Its differences between related molecules are 11% off, and 23 of the 23 that are clearly not zero have the right sign."], "vertical_ionisation_energy_eV": {"ωB97M-V": 11.88, "PBE0-D3(BJ)": 11.83, "r²SCAN-D4": 11.62, "B2GP-PLYP-D3(BJ)": 12.06, "CCSD(T)": 12.17}, "Hartree–Fock_orbitals_[binding_eV,kinetic_eV,electrons]": [[12.4, 40.2, 4, "moved to the ionisation energy"], [17.6, 79.9, 2], [18.0, 94.7, 2], [18.4, 91.1, 4], [19.7, 84.8, 4], [21.5, 80.5, 4], [22.8, 75.1, 4], [23.4, 67.0, 2], [24.5, 76.2, 2], [27.4, 71.5, 2], [30.3, 54.9, 2], [44.8, 105.1, 4], [47.3, 101.5, 2], [47.5, 91.0, 2], [308.4, 435.8, 4], [314.2, 436.5, 2], [717.5, 1013.4, 8]], "BEB_cross_section_Å²": {"12 eV": 0.017, "15 eV": 0.484, "20 eV": 1.29, "30 eV": 3.53, "50 eV": 6.32, "70 eV": 7.52, "100 eV": 8.06, "200 eV": 7.36, "500 eV": 4.85, "1000 eV": 3.09}, "its_peak": {"eV": 110, "Å²": 8.09}, "BEB_rate_coefficient_for_Maxwellian_electrons_m³_per_s": {"kT = 2 eV": {"value": 6.2e-17, "with_the_methods'_highest_and_lowest_ionisation_energies": [5.2e-17, 7.2e-17]}, "kT = 3 eV": {"value": 6.4e-16, "with_the_methods'_highest_and_lowest_ionisation_energies": [5.7e-16, 7.1e-16]}, "kT = 5 eV": {"value": 5.2e-15, "with_the_methods'_highest_and_lowest_ionisation_energies": [4.9e-15, 5.6e-15]}, "kT = 10 eV": {"value": 3.5e-14, "with_the_methods'_highest_and_lowest_ionisation_energies": [3.4e-14, 3.7e-14]}}, "on_G₀W₀'s_levels": {"G₀W₀_levels_[binding_eV,kinetic_eV,electrons,make-up]": [[12.1, 46.7, 4, "77% C 2p"], [15.5, 96.6, 2, "100% F 2p"], [15.6, 83.4, 2, "78% F 2p"], [16.2, 91.0, 4, "97% F 2p"], [17.2, 85.0, 4, "99% F 2p"], [19.0, 77.6, 4, "82% F 2p"], [20.7, 76.6, 4, "72% F 2p"], [21.1, 65.5, 2, "50% F 2p, 43% C 2p"], [22.2, 80.5, 2, "68% F 2p"], [24.4, 73.4, 2, "34% F 2p, 25% C 2p"], [26.5, 56.3, 2, "61% C 2s, 25% C 2p"], [38.6, 105.4, 4, "82% F 2s"], [41.2, 100.9, 2, "76% F 2s"], [41.3, 89.8, 2, "67% F 2s, 20% C 2s"], [282.0, 435.3, 4, "99% C 1s", "DFT's"], [287.4, 436.0, 2, "99% C 1s", "DFT's"], [675.5, 1012.8, 8, "100% F 1s", "DFT's"]], "BEB_cross_section_Å²": {"15 eV": 0.392, "20 eV": 1.53, "30 eV": 4.28, "50 eV": 7.4, "70 eV": 8.7, "100 eV": 9.25, "200 eV": 8.37, "500 eV": 5.47, "1000 eV": 3.47}, "its_peak": {"eV": 108, "Å²": 9.27}, "BEB_rate_coefficient_for_Maxwellian_electrons_m³_per_s": {"kT = 2 eV": 5.6e-17, "kT = 3 eV": 6.5e-16, "kT = 5 eV": 5.9e-15, "kT = 10 eV": 4.2e-14}, "agreement": "Its first level, at 12.11 eV, is 2% above ωB97M-V's vertical ionisation energy. Its peak is 15% above that on Hartree–Fock's levels, and its rate at kT = 3 eV is 2% above theirs."}, "in_ωB97M-V": {"dipole_moment_D": 1.79, "mean_polarisability_Å³": 5.77}, "atoms_in_ωB97X-D3(BJ)_Å": "F 0.000 0.000 0.000; C -1.270 0.026 -0.047; C -2.458 0.051 -0.090; C -3.923 0.084 -0.145; F -4.397 -0.802 -1.034; F -4.370 1.297 -0.503; F -4.462 -0.212 1.048", "run_times": ["ωB97X-D3(BJ) relaxations of a neutral species, with its vibrations, and its single points in four functionals and with spin–orbit coupling, and its ions at that structure, its Hartree–Fock orbitals and its dipole in small fields, in PySCF (7 atoms): 453 s on 4 vCPUs (AMD EPYC).", "ωB97X-D3(BJ) single points of a neutral and its cation, with the neutral's Hartree–Fock orbitals and G0W0 levels, in PySCF (7 atoms): 38 s on 4 vCPUs (AMD EPYC)."]}